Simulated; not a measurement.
{"formula": "CaRu2Al10", "space_group": "Cmcm", "property": "surface energy and work function", "of": {"face": "(1 1 1)", "terminations": ["CaAl, with Al at 0.23 Å beneath it as cut", "2 Al, with Al at 0.16 Å beneath it as cut"]}, "method": {"name": "r²SCAN on a slab", "program": "dft", "known_error": "In our r²SCAN tests, work functions were 0.2 eV too low on average and up to 0.7 (37 faces of 16 crystals), and five elements' mean surface energies within 21% of measurement; compounds' are untested."}, "notes": ["The surface stress is rough: in our test on one face of a metal, it went from 0.8 to 1.9 N/m with the mesh and the thickness.", "The cut breaks 21.9 Al–Al (2.60 to 3.02 Å), 16.8 Ca–Al (3.16 to 3.65 Å), 12.9 Ru–Al (2.56 to 2.74 Å) and 2.6 Ca–Ru (3.46 Å) bonds per nm², for the two new faces together.", "The slab's two sides differ, so its energy and stress are their means, and any pair of numbers is in the order of the terminations.", "The slab is bare and stoichiometric. A learned potential (PET-OMat) chose its cut and starting positions, from which r²SCAN relaxed it, with its middle held. A reconstruction may have been missed, and no other thickness was tried."], "structure": {"cell": {"a": 9.063, "b": 10.247, "c": 9.089}, "sites": [["Ca", "4c", 0, 0.1244, 0.25], ["Ru", "8d", 0.25, 0.25, 0], ["Al", "8e", 0.2267, 0, 0], ["Al", "8f", 0, 0.1578, 0.5997], ["Al", "8f", 0, 0.3763, 0.0463], ["Al", "8g", 0.151, 0.6291, 0.25], ["Al", "8g", 0.2255, 0.3634, 0.25]], "relaxed_in": "r²SCAN", "starting_structure": "a calculated one from the Alexandria database", "slab": {"atoms": 52, "thickness_A": 10.9, "surface_cell": {"a": 6.84, "b": 11.38, "gamma": 85.8}}}, "values": {"mean_surface_energy_J_per_m2": 1.62, "work_function_eV": [3.67, 4.15], "mean_tensile_surface_stress_averaged_over_directions_N_per_m": 1.2, "outer_atoms_move_out_from_slab_middle_A": [{"Ca": -0.01, "Al": 0.1}, {"Al": -0.16}]}, "ground_state": {"method": "r²SCAN", "program": "dft", "energy_above_hull_meV_per_atom": 0, "magnetic_order": "none"}, "notes_on_the_results": {"notes": ["Another cut of this face gives 1.64 J/m², as the mean of its two sides.", "Another cut of this face gives 1.68 J/m²."]}, "run_times": {"this_property": ["The learned potential PET-OMat, first guess at the structure, which DFT may not use (26 atoms): 7 s on 4 vCPUs (Intel Xeon).", "The learned potential PET-OMat, screening and relaxations of candidate slabs, 4 runs (at most 112 atoms): from 83 s (1 face) to 8.2 min (13 faces) on 16 vCPUs, summing to 15 min.", "r²SCAN relaxation in a fixed cell, 6 runs (cell with vacuum): from 32 s (52 atoms, 36 k-points, 5 steps) to 4.8 min (104 atoms, 9 k-points, 6 steps) on 16 vCPUs, summing to 14 min.", "r²SCAN single point, 12 runs: from 14 s (26 atoms, 8×8×8 k-mesh) to 2.8 min (104 atoms, 20 k-points, cell with vacuum) on 16 vCPUs, summing to 16 min.", "Together these used 12 vCPU-hours.", "These runs were for 6 cuts of its faces together."]}}